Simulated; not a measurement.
{"formula": "Hf3TiSn2C2", "space_group": "P3m1", "property": "band gap", "method": {"name": "HSE06, without phonons or spin–orbit coupling", "program": "dft", "known_error": "In our tests HSE06 closed several narrow gaps, of up to 0.3 eV, and an optical one of 0.75 eV. A zero can also be false where the real crystal has a lower symmetry."}, "values": {"band_gap_eV": 0.0, "band_gap_with_spin_orbit_eV": null}, "structure": {"cell": {"a": 3.294, "c": 14.254}, "sites": [["Hf", "1a", 0, 0, 0], ["Hf", "1a", 0, 0, 0.3366], ["Hf", "1b", "1/3", "2/3", 0.51], ["Ti", "1b", "1/3", "2/3", 0.8378], ["Sn", "1a", 0, 0, 0.679], ["Sn", "1b", "1/3", "2/3", 0.1685], ["C", "1c", "2/3", "1/3", 0.4234], ["C", "1c", "2/3", "1/3", 0.9136]], "relaxed_in": "r²SCAN", "starting_structure": "a calculated one from the Open Quantum Materials Database"}, "ground_state": {"method": "r²SCAN", "program": "dft", "energy_above_hull_meV_per_atom": 14, "band_gap_eV": 0.0, "band_gap_with_spin_orbit_eV": 0.0, "magnetic_order": "none"}, "notes_on_the_results": {"notes": ["HSE06 with spin–orbit coupling wasn't run, since so plain a metal would have no gap with it either."]}, "run_times": {"this_property": ["HSE06 single point with band energies (8 atoms, 144 k-points, bands at 8 k-points): 48 s on 16 vCPUs (AMD EPYC)."]}}